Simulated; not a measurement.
{"formula": "CrCo4Ni", "space_group": "P4/mmm", "property": "magnetic moments under pressure", "method": {"name": "r²SCAN, from cells of slightly less and more volume with the shape and atoms relaxed, at 0 K", "program": "dft", "known_error": "In our tests of r²SCAN on three strongly magnetic metals, the net moment's fall with pressure was within 12% of the measured one in two of them, but three times too small in YFe₂, and in 29 crystals whose d ln m/d ln V was 1 or more, another meta-GGA found no magnetic order in half, and typically differed by a factor of two in the rest."}, "notes": ["The remaining notes are on the crystal's structure and ground state.", "r²SCAN puts the magnetic metals Cr, Fe and Co too low in energy beside many of their compounds, so one that has been made can seem unstable, most of all where that element is among its competing phases.", "r²SCAN can give a metal moments that are too large, or that the real one lacks, and can choose the wrong order."], "caution": "The crystal's structure or ground state is in some doubt; see the notes after the results.", "values": {"log_moment_slope_with_log_volume": 0.71, "hydrostatic_bulk_modulus_GPa": 216}, "structure": {"cell": {"a": 2.462, "c": 10.683}, "sites": [["Cr", "1a", 0, 0, 0], ["Co", "2g", 0, 0, 0.3342], ["Co", "2h", 0.5, 0.5, 0.173], ["Ni", "1d", 0.5, 0.5, 0.5]], "relaxed_in": "r²SCAN", "starting_structure": "a calculated one from the Alexandria database"}, "ground_state": {"method": "r²SCAN", "program": "dft", "energy_above_hull_meV_per_atom": 148, "magnetic_order": "ferromagnetic", "kind_of_order_is_decided_in_this_method": false}, "notes_on_the_results": {"notes": ["With 2% less and more volume (steps of 0.02 in ln V), and the shape and atoms relaxed, in the same magnetic order, the pressure changes by +4.50 and −4.13 GPa, which is a bulk modulus of 216 GPa. Each 1% of volume changes a by 0.29% and c by 0.42%.", "The integral of the spin density's size, which is 1.51 μB per atom, changes by −1.49% when squeezed and by +1.35% when stretched, so d ln m/d ln V is 0.71. The net moment changes by −0.126 and +0.116 μB per formula unit.", "The remaining notes are on the crystal's structure and ground state.", "The magnetic order is undecided, since the lowest states are too close to rank with confidence."]}, "run_times": {"this_property": ["r²SCAN relaxation in a fixed cell, 5 runs (6 atoms, 1,350 k-points, spin-polarised): from 10 s (1 step) to 33 s (3 steps) on 16 vCPUs (Intel Xeon), summing to 99 s."]}}